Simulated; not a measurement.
{"formula": "BaCuTiSe3", "space_group": "Cmcm", "property": "band gap", "method": {"name": "HSE06, without phonons or spin–orbit coupling", "program": "dft", "known_error": "In our tests on 44 magnetic insulators of 3d metals, HSE06 missed the measured gap, mostly an edge of absorption, by 0.7 eV on average, and was usually too wide."}, "notes": ["The least direct gap is taken within one spin.", "HSE06's band edges were sought on its k-mesh, at points where the ground state's bands lie at or near their edges, and where its own levels pointed to a narrower gap. So a place that symmetry doesn't fix is usually taken from those bands, and is only rough.", "HSE06 can hold up moments and open a false gap in a compound that is really a metal, as many with one d electron or a mixed valence are.", "Coordinates of k are in the reciprocal axes of the conventional cell.", "The remaining notes are on the crystal's structure and ground state.", "r²SCAN can choose the wrong magnetic order, or give one to a crystal that really has none."], "caution": "The crystal's structure or ground state is in some doubt; see the notes after the results.", "structure": {"cell": {"a": 4.044, "b": 13.831, "c": 9.988}, "sites": [["Ba", "4c", 0, 0.2474, 0.25], ["Cu", "4c", 0, 0.5309, 0.25], ["Ti", "4a", 0, 0, 0], ["Se", "4c", 0, 0.9338, 0.25], ["Se", "8f", 0, 0.3743, 0.5486]], "relaxed_in": "r²SCAN", "starting_structure": "a calculated one from the Alexandria database"}, "values": {"band_gap_eV": 1.35, "gap_type": "indirect", "valence_top_at": "Γ", "conduction_bottom_at": "near k = (0.53, 0, 0)", "least_direct_gap_eV": 1.65, "least_direct_gap_at": "Γ"}, "ground_state": {"method": "r²SCAN", "program": "dft", "energy_above_hull_meV_per_atom": 49, "band_gap_eV": 0.31, "magnetic_order": "ferromagnetic", "kind_of_order_is_decided_in_this_method": false}, "notes_on_the_results": {"notes": ["Both edges belong to the majority spin.", "The remaining notes are on the crystal's structure and ground state.", "The magnetic order is undecided, since the lowest states are too close to rank with confidence."]}, "run_times": {"this_property": ["HSE06 single point with band energies (12 atoms, 45 k-points, bands at 9 k-points, spin-polarised): 2.1 min on 16 vCPUs (Intel Xeon)."]}}